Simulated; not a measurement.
{"formula": "Ir2CrAl", "space_group": "P4/mmm", "property": "Bader charges", "method": {"name": "r²SCAN, with Bader's analysis of the density", "program": "our DFT code", "known_error": "In our tests on over 100 crystals, our DFT code's and VASP's mean charges of an element differed by 0.01 e in the median, and by about 0.3 e at most, in perchlorates, where our DFT code's match a calculation with all the electrons."}, "notes": ["A Bader charge is not an oxidation state: in a salt it's usually smaller, and in an alloy it also counts how the atoms share the space.", "Our own script averages the atoms' charges, and gives any maximum of the density on a bond between two like atoms of a non-metal or metalloid to those atoms.", "Electrons between the atoms, as in an electride, count as an atom's unless the density has a maximum there.", "The values leave out spin–orbit coupling.", "The remaining notes are on the crystal's structure and ground state.", "r²SCAN puts the magnetic metals Cr, Fe and Co too low in energy beside many of their compounds, so one that has been made can seem unstable, most of all where that element is among its competing phases.", "r²SCAN can give a metal moments that are too large, or that the real one lacks, and can choose the wrong order."], "values": {"mean_charges_e": {"Ir": -1.66, "Cr": 1.06, "Al": 2.25}, "mean_basin_volumes_Å3": {"Ir": 20.3, "Cr": 9.4, "Al": 4.1}}, "structure": {"cell": {"a": 2.847, "c": 6.69}, "sites": [["Ir", "2g", 0, 0, 0.2599], ["Cr", "1c", 0.5, 0.5, 0], ["Al", "1d", 0.5, 0.5, 0.5]], "relaxed_in": "r²SCAN", "starting_structure": "a calculated one from the Alexandria database"}, "ground_state": {"method": "r²SCAN", "program": "our DFT code", "energy_above_hull_meV_per_atom": 18, "magnetic_order": "antiferromagnetic"}, "run_times": {"this_property": ["Our DFT code, r²SCAN single point with Bader charges (8 atoms, 800 k-points, spin-polarised): 52 s on 4 vCPUs (Intel Xeon)."]}}